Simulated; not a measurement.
{"formula": "Ga2AlVO6", "space_group": "C2/c", "property": "electric field gradients and quadrupole couplings", "method": {"name": "r²SCAN+U (U = 1 eV on V)", "program": "dft", "known_error": "In our tests on 74 crystals, none a known magnet or with a U, 83 quadrupole couplings lay typically 10% from the measured ones, but small ones can be far off, and in four salts with nearly degenerate d orbitals Fe's Mössbauer splittings were mostly 1.6 to 3 times too large."}, "notes": ["The gradients are for atoms at rest. Vzz is the tensor's principal value of largest size. A coupling is the size of eQVzz/h, for the isotope's tabulated quadrupole moment Q (Stone, IAEA, INDC(NDS)-0833, 2021). A site's number counts its element's sites in the structure's order.", "The gradients are those of the magnetic state, whose order, uneven filling of the orbitals or slight distortion can give a site a gradient or an asymmetry that the structure's symmetry forbids. Where it makes a site's atoms differ, the largest is given. An NQR line leaves out the hyperfine field of that order, which would split it.", "The remaining notes are on the crystal's structure and ground state.", "In our tests on oxides, the gap in r²SCAN with a U missed measured ones by 0.5 eV on average, and was about as often too wide as too narrow.", "r²SCAN+U can choose the wrong magnetic order, or give one to a crystal that really has none."], "caution": "Some of these results are doubtful; see the notes after them.", "structure": {"cell": {"a": 9.393, "b": 8.611, "c": 5.131, "beta": 97.61}, "sites": [["Ga", "8f", 0.1886, 0.0963, 0.2981], ["Al", "4e", 0, 0.7685, 0.25], ["V", "4e", 0, 0.4091, 0.25], ["O", "8f", 0.1057, 0.2517, 0.089], ["O", "8f", 0.1121, 0.4044, 0.6277], ["O", "8f", 0.129, 0.0879, 0.6292]], "relaxed_in": "r²SCAN+U (U = 1 eV on V)", "starting_structure": "a calculated one from the Alexandria database"}, "values": {"sites": {"Ga": {"Vzz_1e21_V_per_m2": -4.07, "asymmetry": 0.29, "isotope": "69Ga", "quadrupole_coupling_size_MHz": 16.8, "highest_NQR_line_MHz": 8.53}, "Al": {"Vzz_1e21_V_per_m2": -0.93, "asymmetry": 0.56, "Vzz_axis": "towards a neighbouring O", "isotope": "27Al", "quadrupole_coupling_size_MHz": 3.3, "highest_NQR_line_MHz": 0.939}, "V": {"Vzz_1e21_V_per_m2": -7.1, "asymmetry": 0.49, "isotope": "51V", "quadrupole_coupling_size_MHz": 8.93, "highest_NQR_line_MHz": 1.87}, "O1": {"Vzz_1e21_V_per_m2": 6.14, "asymmetry": 0.83, "isotope": "17O", "quadrupole_coupling_size_MHz": 3.8, "highest_NQR_line_MHz": 1.03}, "O2": {"Vzz_1e21_V_per_m2": 5.12, "asymmetry": 0.14, "isotope": "17O", "quadrupole_coupling_size_MHz": 3.17, "highest_NQR_line_MHz": 0.947}, "O3": {"Vzz_1e21_V_per_m2": -9.24, "asymmetry": 0.25, "isotope": "17O", "quadrupole_coupling_size_MHz": 5.72, "highest_NQR_line_MHz": 1.69}}}, "ground_state": {"method": "r²SCAN+U", "program": "dft", "energy_above_hull_meV_per_atom": 0, "magnetic_order": "antiferromagnetic"}, "notes_on_the_results": {"notes": ["By Löwdin's projections, Al's p orbital along the axis of Vzz holds 0.43 electrons, and the two across it 0.42 each on average. These counts move charge from anions to cations, so they compare only between sites with like neighbours, and to about 0.03 electron. In our tests an imbalance of under 0.2 electron followed the gradient poorly.", "Where the asymmetry is near 1, Vzz's sign and axis say little.", "The remaining notes are on the crystal's structure and ground state.", "The electrons with a U may settle in several states, and this is the lowest that a search found in this cell."]}, "run_times": {"this_property": ["r²SCAN+U single point with electric field gradients (20 atoms, 196 k-points, spin-polarised): 52 s on 16 vCPUs (AMD EPYC).", "r²SCAN+U single point (20 atoms, 196 k-points, spin-polarised): 47 s on 16 vCPUs (AMD EPYC).", "Together these used 26 vCPU-minutes."]}}